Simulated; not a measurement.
{"formula": "AlN", "space_group": "P6_3mc", "property": "electronic permittivity and Born charges", "method": {"name": "HSE06 perturbation theory, with the ions held, on the structure from r²SCAN", "program": "dft", "known_error": "In our tests of HSE06 on 19 crystals without moments, the electronic permittivity was typically 2% from the measured one, and at worst 35% too low."}, "notes": ["The indices and the reflectance, at normal incidence, hold well below the gap and above the vibrations, and the polarisability is by Clausius and Mossotti's relation. A single permittivity is a mean over directions, and the single index and the reflectance follow from the mean electronic permittivity. The principal indices are listed lowest first, and the birefringence is their spread.", "Tensors have x along a and y in the plane of a and b, and a Born tensor is that of the atom at its site's listed position, with a row for each direction of the field.", "The structure's stability wasn't tested in HSE06.", "The remaining notes are on the crystal's structure and ground state.", "The gap in r²SCAN is typically 20 to 30% too narrow, by our tests."], "caution": "The crystal's structure or ground state is in some doubt; see the notes after the results.", "structure": {"cell": {"a": 3.107, "c": 4.978}, "sites": [["Al", "2b", "1/3", "2/3", 0], ["N", "2b", "1/3", "2/3", 0.3816]], "relaxed_in": "r²SCAN", "starting_structure": "a measured one from the Crystallography Open Database"}, "values": {"electronic_permittivity": 4.15, "refractive_index": 2.04, "principal_refractive_indices": [2.022, 2.022, 2.066], "birefringence": 0.044, "reflectance_below_the_gap": 0.117, "electronic_polarisability_Å3_per_formula_unit": 2.54, "electronic_permittivity_tensor": [[4.09, 0, 0], [0, 4.09, 0], [0, 0, 4.27]], "born_charges_e": [{"site": "Al", "mean": 2.59, "tensor": [[2.53, 0, 0], [0, 2.53, 0], [0, 0, 2.69]]}, {"site": "N", "mean": -2.59, "tensor": [[-2.53, 0, 0], [0, -2.53, 0], [0, 0, -2.69]]}]}, "measured": ["The measured electronic permittivity is 4.35, along c (quoted by Wang et al., arXiv:2506.09240, 2025).", "The measured electronic permittivity is 4.16, in the basal plane (quoted by Wang et al., arXiv:2506.09240, 2025).", "Measured: electronic permittivity 4.6.", "Measured: refractive index 2.19 (at 589 nm).", "Measured: refractive index 2.15 (infrared).", "Measured: refractive index 2.1 (wurtzite, at 555 nm, 300 K)."], "ground_state": {"method": "r²SCAN", "program": "dft", "energy_above_hull_meV_per_atom": 0, "magnetic_order": "none"}, "notes_on_the_results": {"notes": ["The remaining notes are on the crystal's structure and ground state.", "Only estimates put some other structures of this formula higher, so one may still be lower. They rest partly on a stored DFT result in the DFT code's r²SCAN, and partly on structures that a learned potential relaxed, and DFT didn't."]}, "run_times": {"this_property": ["HSE06 single point (4 atoms, 75 k-points): 2 s on 16 vCPUs (Intel Xeon).", "HSE06 DFPT permittivity and Born charges with their ground state (4 atoms, 75 k-points, 144-point k-mesh for the field's response in a reduced basis, 48-point k-mesh for the exact exchange in that response): 39 s on 16 vCPUs (Intel Xeon).", "Together these used 11 vCPU-minutes."]}}